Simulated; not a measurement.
{"formula": "C9H11NOS", "space_group": "P-1", "property": "orbital make-up of the electronic states", "method": {"name": "r²SCAN+rVV10, with Löwdin's projections of the states", "program": "our DFT code", "known_error": "In our tests on 61 crystals, our DFT code and VASP agreed within 0.05 eV on a centre and 1 point on a share nine times in ten, but another choice of orbitals often changes a share by 10 to 60% of itself, and typically moves a centre by 0.1 eV, or by 0.3 for an early metal's d and 0.7 for a metal's p."}, "notes": ["Our DFT code projects the states on free atoms' orbitals, made orthogonal by Löwdin's method, and our own script averages over energy, so counts and shares are approximate.", "A shell's centre is the mean energy of the middle 80% of its filled states, over all its element's atoms, and its marks are the means around their 10% and 90% points. Its count includes its share of the bonds, so a formally empty shell has one too.", "Energies are from the valence-band top, and states are counted down to −12 eV. A shell may have gaps between its marks, so its centre is a mean and needn't be a level. Weight in a distant band can pull a mark far out, and the centre too.", "The shares of the highest filled and the lowest empty state are means over any states that are degenerate with them. Those within 0.3 eV can differ, since a flatter band nearby can outweigh that state.", "The rest of the states lies in shells that aren't named, such as most elements' outer s, or in no orbital, as between the atoms.", "The remaining notes are on the crystal's structure and ground state.", "In a crystal of molecules, the gap in r²SCAN+rVV10 was typically 35 to 45% narrower than by G₀W₀ in our tests."], "caution": "Some of these results are doubtful; see the notes after them.", "structure": {"cell": {"a": 6.84, "b": 7.84, "c": 9.152, "alpha": 112.22, "beta": 102.69, "gamma": 99.05}, "sites": [["C", "2i", 0.0173, 0.0795, 0.2791], ["C", "2i", 0.0776, 0.3107, 0.6099], ["C", "2i", 0.1086, 0.7168, 0.5081], ["C", "2i", 0.1352, 0.8343, 0.6734], ["C", "2i", 0.1981, 0.1048, 0.3989], ["C", "2i", 0.2273, 0.2187, 0.5646], ["C", "2i", 0.2712, 0.6216, 0.4571], ["C", "2i", 0.2731, 0.5749, 0.8854], ["C", "2i", 0.3792, 0.2648, 0.0734], ["H", "2i", -0.0047, -0.0094, 0.1496], ["H", "2i", -0.0164, 0.4186, 0.8234], ["H", "2i", 0.2081, 0.4663, 0.3932], ["H", "2i", 0.2787, 0.8582, 0.7663], ["H", "2i", 0.3165, 0.0354, 0.3637], ["H", "2i", 0.2645, 0.3049, 0.1362], ["H", "2i", 0.3295, 0.6667, 0.3717], ["H", "2i", 0.3334, 0.2584, 0.9494], ["H", "2i", 0.365, 0.2363, 0.6596], ["H", "2i", 0.4027, 0.6543, 0.564], ["H", "2i", 0.3993, 0.1265, 0.0661], ["O", "2i", 0.4317, 0.5877, 0.8253], ["N", "2i", 0.1061, 0.4318, 0.7783], ["S", "2i", 0.2748, 0.7233, 0.0745]], "relaxed_in": "r²SCAN+rVV10", "starting_structure": "a measured one from the Crystallography Open Database"}, "values": {"filled_shells": {"C 2p": {"electrons_per_atom": 2.8, "centre_eV": -4.89, "lower_mark_eV": -9.0, "upper_mark_eV": -1.2}, "H 1s": {"electrons_per_atom": 0.6, "centre_eV": -5.54, "lower_mark_eV": -9.4, "upper_mark_eV": -3.0}, "O 2p": {"electrons_per_atom": 4.0, "centre_eV": -5.2, "lower_mark_eV": -8.5, "upper_mark_eV": -2.0}, "N 2p": {"electrons_per_atom": 3.6, "centre_eV": -6.15, "lower_mark_eV": -10.4, "upper_mark_eV": -1.0}, "S 3p": {"electrons_per_atom": 4.4, "centre_eV": -1.35, "lower_mark_eV": -5.3, "upper_mark_eV": -0.2}}, "shares_within_0.3_eV_of_the_valence_band_top_percent": {"S 3p": 45, "C 2p": 38, "N 2p": 13, "H 1s": 1, "O 2p": 1, "the rest": 1}, "shares_within_0.3_eV_of_the_conduction_band_bottom_percent": {"C 2p": 66, "S 3p": 12, "O 2p": 6, "N 2p": 5, "H 1s": 3, "the rest": 7}, "shares_of_the_highest_filled_state_percent": {"C 2p": 45, "S 3p": 40, "N 2p": 10, "O 2p": 2, "H 1s": 1, "the rest": 1}, "shares_of_the_lowest_empty_state_percent": {"C 2p": 66, "S 3p": 11, "O 2p": 6, "N 2p": 5, "H 1s": 4, "the rest": 8}}, "ground_state": {"method": "r²SCAN+rVV10", "program": "our DFT code", "energy_above_hull_meV_per_atom": 166, "magnetic_order": "none"}, "notes_on_the_results": {"notes": ["What a shell has below the lowest energy that is counted, as in the 2s bands of N, O and F, is left out, so its count can be short. That limit may run through a band here, so the marks and centres of N 2p may depend on it.", "The remaining notes are on the crystal's structure and ground state.", "Its volume ends 7% smaller than in the measured structure from which it began. The calculation leaves out thermal and zero-point expansion."]}, "run_times": {"this_property": ["Our DFT code, r²SCAN+rVV10 single point with density of states (46 atoms, 48 k-points, 504-point k-mesh for the density of states): 2.4 min on 16 vCPUs (Intel Xeon)."]}}